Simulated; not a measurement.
{"formula": "MgZn3S4", "space_group": "P-43m", "property": "point defect", "of": {"defect": "Zn on S's site"}, "method": {"name": "r²SCAN supercell at one k-point, searched from several starting structures in PBEsol, corrected for its size, and set against HSE06's band edges", "program": "VASP 6.6.1, with our DFT code for the band edges and the permittivity, and pydefect 0.10.1 for the correction", "known_error": "This sort of defect wasn't checked systematically, but donors' levels deeper than 0.1 eV were 0.4 eV from measured ones on average, and anion vacancies' 0.6 eV; formation energies were 0.5 eV off for Schottky and Frenkel pairs, nearly all in halides, and a like calculation of neutral oxygen vacancies was 0.8 eV off."}, "notes": ["The remaining notes are on the crystal's structure and ground state.", "The gap in r²SCAN is typically 20 to 30% too narrow, by our tests."], "caution": "Some of these results are doubtful; see the notes after them.", "structure": {"cell": {"a": 5.458}, "sites": [["Mg", "1a", 0, 0, 0], ["Zn", "3c", 0, 0.5, 0.5], ["S", "4e", 0.2562, 0.2562, 0.2562]], "relaxed_in": "r²SCAN", "starting_structure": "a calculated one from the Materials Project"}, "values": {"host_band_gap_eV": 3.57, "stable_charges": [4, 2, 1, 0, -1], "further_charges_may_be_stable": true, "transition_levels": [{"charges": "+4/+2", "above_valence_band_eV": 0.13, "below_conduction_band_eV": 3.44}, {"charges": "+2/+1", "above_valence_band_eV": 1.84, "below_conduction_band_eV": 1.73}, {"charges": "+1/0", "above_valence_band_eV": 2.07, "below_conduction_band_eV": 1.5}, {"charges": "0/-1", "above_valence_band_eV": 3.07, "below_conduction_band_eV": 0.5}], "formation_energy_with_fermi_level_at_valence_band_top_eV": {"+4": -1.03, "+3": -0.85, "+2": -0.77, "+1": 1.06, "0": 3.13, "-1": 6.2, "-2": 9.82}, "formation_energy_with_fermi_level_in_mid_gap_eV": 2.8, "growth_for_these_energies": {"favours_the_defect": "most", "chemical_potentials_from_elements_at_0_K_eV": {"Zn": 0.0, "S": -1.96}, "in_equilibrium_with": ["the phases into which the crystal would decompose, in its place", "elemental Zn", "solid ZnS from the Materials Project"]}, "opposite_growth": {"chemical_potentials_from_elements_at_0_K_eV": {"Zn": -1.96, "S": 0.0}, "in_equilibrium_with": ["the phases into which the crystal would decompose, in its place", "elemental S", "solid ZnS from the Materials Project"], "adds_to_formation_energy_eV": 3.93}, "unpaired_electrons": {"+4": 0, "+2": 0, "+1": 1, "0": 0, "-1": 1}, "capture_of_a_carrier": {"charge_before": 1, "captures": "hole", "zero_phonon_line_eV": 1.84, "relaxation_energy_eV": 0.63, "mean_phonon_energy_meV": 24, "huang_rhys_factor": 26.4, "classical_barrier_to_nonradiative_capture_eV": 0.57, "emission_peak_if_radiative_eV": 1.2, "emission_width_at_300_K_eV": 0.44}}, "ground_state": {"method": "r²SCAN", "program": "our DFT code", "energy_above_hull_meV_per_atom": 19, "magnetic_order": "none"}, "notes_on_the_results": {"notes": ["Charges from +4 to −4 were calculated, in a supercell of 48 atoms whose images lie 9.5 Å apart. There, at one mean-value k-point, away from Γ, VASP relaxed 32 defect structures with PBEsol, and then, with r²SCAN, the best at each charge that the defect held. A relaxation stops, often at its first step in the second functional, once it is predicted to gain under 4 meV more in the first or 8 meV in the second, and that gain is counted. One that runs out of steps may have up to 50 meV left. The size correction (after Kumagai and Oba) uses a static permittivity of 8.0.", "Aligned by the mean electrostatic potential, HSE06's valence-band top lies 0.46 eV below r²SCAN's, and its conduction-band bottom 0.17 eV above r²SCAN's, whose gap is 2.94 eV with the supercell's settings. Unless it is said below, a deep level stays put while those edges move, so its depth changes by that edge's shift.", "The level (+4/+2) takes more than one electron at once, but there the charge +3 lies 0.06 eV higher, so near that a negative U isn't shown.", "At a charge of −1, with one unpaired electron and 64% of the atoms' spin on three Zn, it has 3 Zn at 2.34 to 2.39 Å, 1 Mg at 2.66 Å and 1 S at 2.78 Å, where S had 3 Zn at 2.34 Å and 1 Mg at 2.42 Å, and lies 0.6 Å off the site, and one Zn atom has moved 1.0 Å off its site. At a charge of 0, it has 3 Zn at 2.32 to 2.48 Å, 1 S at 2.63 Å and 1 Mg at 2.80 Å, where S had 3 Zn at 2.34 Å and 1 Mg at 2.42 Å, and lies 0.7 Å off the site, and one Zn atom has moved 1.0 Å off its site. At a charge of +1, with one unpaired electron and 65% of the atoms' spin on three Zn, it has 3 Zn at 2.46 to 2.77 Å and 1 Mg at 2.90 Å, where S had 3 Zn at 2.34 Å and 1 Mg at 2.42 Å, and lies 0.5 Å off the site. At a charge of +2, it has 3 Zn at 2.64 to 2.68 Å and 3 S at 2.80 Å, where S had 3 Zn at 2.34 Å and 1 Mg at 2.42 Å (of which 1 Mg is now 3.59 Å away), and lies 1.2 Å off the site. At a charge of +4, it has 3 S at 2.22 Å, where S had 3 Zn at 2.34 Å and 1 Mg at 2.42 Å (of which 1 Mg is now 5.52 Å away and 3 Zn are now 3.44 Å away), and lies 2.7 Å off the site.", "At a charge of −2 it or the atoms near it can rearrange, but the best such structure that was found misses being stable by 0.05 eV where it comes nearest: it has 3 Zn at 2.27 to 2.33 Å and 1 Mg at 2.51 Å, where S had 3 Zn at 2.34 Å and 1 Mg at 2.42 Å, and lies 0.5 Å off the site.", "These energies put the crystal 19 meV per atom above its competing phases of other formulas, which is within the functional's error, so it is taken as level with them, which narrows the chemical potentials' range or fixes them.", "At a charge of +1 the defect can capture a hole from the valence-band top, which frees 1.84 eV. The atoms then move, by 6.0 amu^½ Å in mass-weighted distance, and give 0.63 eV to phonons, so the emission peaks at 1.20 eV. Of that relaxation, 0.12 eV is the correction for the cell's size, mostly for the ions' polarisation beyond it. The motion and its forces are only those within the cell. By the forces that set off that motion, the phonons' mean energy is 24 meV, and so the Huang–Rhys factor is 26. That makes the band 0.29 eV wide at half its height in the cold, and 0.44 eV at 300 K. The two states' parabolas cross 0.57 eV up, which is the classical barrier to capture without light. Any error in HSE06's gap passes into these energies. Stiff modes rule the phonons' mean energy, so the Huang–Rhys factor is a lower bound. In our tests in GaN, this method's emission peaks were 0.15 to 0.9 eV too low.", "That near the valence-band top, and at so high a charge, (+4/+2) may not lie in the gap at all, given the error of the correction for the cell's size.", "Where this defect's charge is +4, +3 or −4, an atom has left its site, or a carrier lies some way off, so the defect has no clear centre. The size correction's point charge is then put at whichever of several places, among the defect's parts, makes the correction largest. One point charge describes so extended a defect only roughly, so those energies and their levels are less sure.", "With the Fermi level at the valence-band top, the formation energy is 14.61 eV at a charge of −3 and 19.77 eV at −4. By these runs those charges are never stable, and in a larger cell the defect may not keep them.", "With the Fermi level less than 0.39 eV above the valence-band top its energy is below zero, so it would form until it had pushed the Fermi level back.", "The size correction reaches 3.1 eV, so the energy at a charge of +4 and +3 is less sure. The level (+4/+2) lies inside r²SCAN's own valence band, and would leave the gap if it moved with that edge to HSE06's. The charge +1 is stable by only 0.11 eV, which is within this method's error, so it may not be stable at all. At a charge of +4 it has moved so far that it is really an interstitial beside a vacancy. Only the nearest neighbours are listed, so longer bonds may be left out. HSE06 often makes so wide a gap too narrow, by a few tenths of an eV or, in the widest, by over 2 eV, so levels may lie further from one edge or both than is given, and one just inside the true gap may be missed. The edges' error also passes into the formation energies of charged states, and of those with a shallow or localised carrier."]}, "run_times": {"this_property": ["Our DFT code, r²SCAN single point (8 atoms, 54 k-points): 6 s on 4 vCPUs (AMD EPYC).", "Our DFT code, HSE06 single point with band energies (8 atoms, 54 k-points, bands at 1 k-point): 13 s on 16 vCPUs (AMD EPYC).", "Our DFT code, r²SCAN single point with band energies (8 atoms, 108 k-points, bands at 4 k-points): 4 s on 4 vCPUs (AMD EPYC).", "Our DFT code, r²SCAN DFPT Γ-point phonons, permittivity and Born charges with their ground state (8 atoms, 5×5×5 k-mesh, further k-points of its own for the field's response): 27 s on 16 vCPUs (Intel Xeon).", "pydefect, finite-size charge corrections, 39 runs: 2 to 3 s each on 4 vCPUs (Intel Xeon), summing to 88 s.", "Its runs, timed or not, include those on the perfect crystal, and any on an element, but not those behind its hull of competing phases."]}}